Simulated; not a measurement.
{"formula": "MnIr6Ga5", "space_group": "Immm", "property": "orbital make-up of the electronic states", "method": {"name": "r²SCAN, with Löwdin's projections of the states", "program": "our DFT code", "known_error": "In our tests on 61 crystals, our DFT code and VASP agreed within 0.05 eV on a centre and 1 point on a share nine times in ten, but another choice of orbitals often changes a share by 10 to 60% of itself, and typically moves a centre by 0.1 eV, or by 0.3 for an early metal's d and 0.7 for a metal's p."}, "notes": ["Our DFT code projects the states on free atoms' orbitals, made orthogonal by Löwdin's method, and our own script averages over energy, so counts and shares are approximate.", "A shell's centre is the mean energy of the middle 80% of its filled states, over all its element's atoms, and its marks are the means around their 10% and 90% points. Its count includes its share of the bonds, so a formally empty shell has one too.", "Energies are from the Fermi level, and states are counted down to −12 eV, or −17 for Ga 4s and Ga 4p. A shell may have gaps between its marks, so its centre is a mean and needn't be a level. Weight in a distant band can pull a mark far out, and the centre too.", "Densities of states are of both spins, and are converged to about 5%, except beside narrow peaks and in dips. Those at the Fermi level are averaged over about 0.1 eV, so beside a steep edge they take in its tail.", "The rest of the states lies in shells that aren't named, such as most elements' outer s, or in no orbital, as between the atoms. Most metals' empty p shells aren't projected on, so their neighbours' counts and shares take in part of that weight.", "These states are calculated without spin–orbit coupling, which would split Ir 5d.", "The remaining notes are on the crystal's structure and ground state.", "r²SCAN can give a metal moments that are too large, or that the real one lacks, and can choose the wrong order."], "caution": "The crystal's structure or ground state is in some doubt; see the notes after the results.", "values": {"filled_shells": {"Mn 3d": {"electrons_per_atom": 5.5, "centre_eV": -3.19, "lower_mark_eV": -5.4, "upper_mark_eV": -1.1}, "Ir 5d": {"electrons_per_atom": 8.1, "centre_eV": -3.6, "lower_mark_eV": -6.4, "upper_mark_eV": -1.6}, "Ga 4s": {"electrons_per_atom": 1.0, "centre_eV": -8.72, "lower_mark_eV": -11.2, "upper_mark_eV": -5.0}, "Ga 4p": {"electrons_per_atom": 2.2, "centre_eV": -5.43, "lower_mark_eV": -9.5, "upper_mark_eV": -2.1}}, "states_at_the_fermi_level_per_eV_per_atom": 0.16, "mean_states_per_eV_per_atom_in_ranges_from_the_fermi_level": {"−1.5 to 0 eV": 0.31, "−0.3 to 0 eV": 0.15, "0 to 0.3 eV": 0.2, "0 to 1.5 eV": 0.48}, "shares_at_the_fermi_level_percent": {"Ir 5d": 69, "Ga 4p": 13, "Mn 3d": 8, "Ga 4s": 2, "the rest": 8}, "states_at_the_fermi_level_per_eV_per_atom_of_its_element": {"Mn 3d": 0.15, "Ir 5d": 0.22, "Ga 4s": 0.009, "Ga 4p": 0.052}}, "structure": {"cell": {"a": 4.273, "b": 6.065, "c": 12.827}, "sites": [["Mn", "2a", 0, 0, 0], ["Ir", "4h", 0, 0.2421, 0.5], ["Ir", "8l", 0, 0.2534, 0.1694], ["Ga", "2d", 0.5, 0, 0.5], ["Ga", "4i", 0, 0, 0.3321], ["Ga", "4j", 0.5, 0, 0.1607]], "relaxed_in": "r²SCAN", "starting_structure": "a calculated one from the Alexandria database"}, "ground_state": {"method": "r²SCAN", "program": "our DFT code", "energy_above_hull_meV_per_atom": 0, "magnetic_order": "antiferromagnetic", "kind_of_order_is_decided_in_this_method": false}, "notes_on_the_results": {"notes": ["Within 1.5 eV of the Fermi level the density of states, per eV and atom and averaged over about 0.1 eV, is highest (0.78) at +0.65 eV. Within 1.5 eV of the Fermi level it is lowest (0.15) at −0.10 eV.", "The remaining notes are on the crystal's structure and ground state.", "The magnetic order is undecided, since the lowest states are too close to rank with confidence."]}, "run_times": {"this_property": ["Our DFT code, r²SCAN single point with density of states (48 atoms, 144 k-points, 495-point k-mesh for the density of states, spin-polarised): 10 min on 16 vCPUs (AMD EPYC)."]}}